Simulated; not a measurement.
{"formula": "LaGdO2Cl2", "space_group": "P4mm", "property": "relaxed structure and formation energy", "method": {"name": "r²SCAN", "program": "dft", "known_error": "On oxides and halides in our tests, it missed measured formation enthalpies by 0.07 eV per atom and volumes by 1% on average. Its competing phases and elements may have used any of our builds. Put on one zero, their energies agreed within 0.13 meV per atom in nine of ten, but about one magnetic run in fifty ended in another state."}, "notes": ["A learned potential took the relaxation's first steps, and DFT finished it. No distortion of lower symmetry was looked for, except any that an order of spins or orbitals brings, so the crystal may be unstable against one.", "The hull is built from a list of measured and predicted phases of these elements, in the same method. Most of those were relaxed by a learned potential and then loosely by DFT, which in a few left the potential's cell as it was.", "A label such as Cl1 counts that element's sites, in the structure's order.", "Our list of phases has no other structure of this formula, so none was compared.", "The relaxed crystal is itself among the listed phases, one from the Materials Project.", "Its gap is called direct or indirect in the zone of the magnetic cell, which is twice as large as the crystal's primitive cell and folds its bands.", "The gap in r²SCAN is typically 20 to 30% too narrow, by our tests.", "r²SCAN can choose the wrong magnetic order, or give one to a crystal that really has none."], "values": {"formation_energy_eV_per_atom": -3.432, "energy_above_hull_meV_per_atom": 13, "cohesive_energy_eV_per_atom": 6.14, "band_gap_eV": 4.54, "gap_is_direct": true, "least_direct_gap_eV": 4.54, "density_g_per_cm3": 5.95, "volume_Å3_per_atom": 18.55, "magnetic_order": "antiferromagnetic", "kind_of_order_is_decided_in_this_method": true, "net_moment_μB_per_formula_unit": 0.0, "dimensions_of_bonding": 3, "is_polar": true, "nearest_neighbours_Å": {"Gd–O": 2.3, "La–O": 2.37, "Gd–Cl": 3.13, "La–Cl": 3.15}, "neighbours": {"La": "4 O at 2.37 Å and 5 Cl (1 at 3.15 and 4 at 3.16 Å) [1 more Cl at 3.71 Å]", "Gd": "4 O at 2.30 Å and 5 Cl (1 at 3.13 and 4 at 3.15 Å) [1 more Cl at 3.72 Å]", "O": "2 Gd at 2.30 Å and 2 La at 2.37 Å", "Cl1": "1 La at 3.15 Å and 4 Gd at 3.15 Å", "Cl2": "1 Gd at 3.13 Å and 4 La at 3.16 Å"}, "shortest_distances_of_other_pairs_Å": {"La–Gd": 3.7}, "lowest_mixture_of_other_formulas": [{"formula": "GdOCl", "space_group": "P4/nmm", "share_of_atoms": 0.5, "formation_energy_eV_per_atom": -3.379, "structure_is_from": "the Materials Project"}, {"formula": "LaOCl", "space_group": "P4/nmm", "share_of_atoms": 0.5, "formation_energy_eV_per_atom": -3.51, "structure_is_from": "the Materials Project"}], "energy_above_that_mixture_meV_per_atom": 13}, "structure": {"cell": {"a": 4.029, "c": 6.857}, "sites": [["La", "1a", 0, 0, 0], ["Gd", "1b", 0.5, 0.5, 0.3443], ["O", "2c", 0.5, 0, 0.1828], ["Cl", "1a", 0, 0, 0.541], ["Cl", "1b", 0.5, 0.5, 0.8013]], "relaxed_in": "r²SCAN", "before_relaxation": {"source": "a calculated one from the Materials Project", "space_group": "P4mm", "cell": {"a": 4.046, "c": 6.918}, "sites": [["La", "1a", 0, 0, 0], ["Gd", "1b", 0.5, 0.5, 0.3421], ["O", "2c", 0.5, 0, 0.1807], ["Cl", "1a", 0, 0, 0.5426], ["Cl", "1b", 0.5, 0.5, 0.8037]]}}, "notes_on_the_results": {"notes": ["Through its 4 O and 5 Cl, La shares faces with 4 La, edges with 8 Gd, and corners with 4 La. Through its 4 O and 5 Cl, Gd shares faces with 4 Gd, edges with 8 La, and corners with 4 Gd.", "The formation energy is relative to double hcp La, ferromagnetic hcp Gd, O₂ molecules and Cl₂ molecules."]}, "run_times": {"relaxation_and_ground_state": ["r²SCAN single point, 10 runs (spin-polarised): from 8 s (6 atoms, 75 k-points, light settings) to 37 s (12 atoms, 192 k-points) on 4 vCPUs (Intel Xeon), summing to 2.5 min.", "r²SCAN relaxation (6 atoms, 96 k-points, spin-polarised, 6 steps): 21 s on 4 vCPUs (Intel Xeon).", "r²SCAN single point with band energies (12 atoms, 192 k-points, bands at 54 k-points, spin-polarised): 19 s on 16 vCPUs (Intel Xeon).", "r²SCAN single point with band energies (12 atoms, 192 k-points, bands at 14 k-points, spin-polarised): 51 s on 4 vCPUs (Intel Xeon).", "Together these used 20 vCPU-minutes."]}}